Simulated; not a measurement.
{"formula": "KCaF3", "space_group": "Pnma", "property": "spin–orbit splittings at the band edges", "method": {"name": "r²SCAN with spin–orbit coupling", "program": "dft", "known_error": "In our tests on 11 semiconductors with no atom heavier than tellurium, r²SCAN's split-off energies were typically 5% under the measured ones (in Carrier and Wei, arXiv:cond-mat/0403409), while its gaps are usually too narrow, and its spin splittings have had only one test against measurement (Sakano et al., arXiv:1205.3005)."}, "notes": ["The bands, and so the gap, were made self-consistent with spin–orbit coupling, with no atom moved.", "The crystal has an inversion, which with time reversal keeps every level twofold, so no band's spins are split.", "Coordinates of k are in the reciprocal axes of the conventional cell.", "The remaining notes are on the crystal's structure and ground state.", "The gap of a halide in r²SCAN is typically 25 to 35% too narrow, by our tests."], "caution": "The crystal's structure or ground state is in some doubt; see the notes after the results.", "structure": {"cell": {"a": 6.227, "b": 8.693, "c": 6.114}, "sites": [["K", "4c", 0.0423, 0.25, 0.489], ["Ca", "4a", 0, 0, 0], ["F", "4c", 0.4718, 0.25, 0.5835], ["F", "8d", 0.2098, 0.5445, 0.7083]], "relaxed_in": "r²SCAN", "starting_structure": "a calculated one from the Materials Project"}, "values": {"r²SCAN_gap_without_the_coupling_eV": 7.66, "r²SCAN_gap_with_the_coupling_eV": 7.66, "valence_top_at": "zone-boundary point k = (0.5, 0, 0.5)", "conduction_bottom_at": "Γ", "valence_spin_splitting_meV": 0, "valence_spin_splitting_coefficient_α_eV_Å": 0, "conduction_spin_splitting_meV": 0, "conduction_spin_splitting_coefficient_α_eV_Å": 0}, "measured": ["Measured: band gap 10.86 eV."], "ground_state": {"method": "r²SCAN", "program": "dft", "energy_above_hull_meV_per_atom": 1, "magnetic_order": "none"}, "notes_on_the_results": {"notes": ["Without the coupling, neither edge is a threefold level that lies clear of the other bands, so no split-off energy is given.", "The remaining notes are on the crystal's structure and ground state.", "The crystal's relaxation began in space group P2_1/m with 20 atoms in the primitive cell, and ended within 0.03 Å of the higher symmetry of space group Pnma.", "Learned potentials relaxed some other structures of this formula and put them higher, and DFT didn't calculate them, so one may still be lower."]}, "run_times": {"this_property": ["r²SCAN+SOC single point with band energies (20 atoms, 36 k-points, with a search for the band edges over many further k-points): 26 s on 16 vCPUs (AMD EPYC)."]}}